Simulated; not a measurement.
{"formula": "CaMg4Cu2", "space_group": "Cmmm", "property": "relaxed structure and formation energy", "method": {"name": "r²SCAN", "program": "dft", "known_error": "On alloys and other crystals with few anions or none in our tests, it missed measured formation enthalpies by 0.05 eV per atom and volumes by 1.5% on average. Its competing phases and elements may have used any of our builds. Put on one zero, their energies agreed within 0.13 meV per atom in nine of ten, but about one magnetic run in fifty ended in another state."}, "notes": ["A learned potential took the relaxation's first steps, and DFT finished it. No distortion of lower symmetry was looked for, except any that an order of spins or orbitals brings, so the crystal may be unstable against one.", "The hull is built from a list of measured and predicted phases of these elements, in the same method. Most of those were relaxed by a learned potential and then loosely by DFT, which in a few left the potential's cell as it was.", "In our tests the cohesive energies of 22 transition metals missed by 0.4 eV per atom on average, and a compound carries its elements' errors in proportion.", "The states at the Fermi level are averaged over about 0.1 eV.", "A label such as Mg1 counts that element's sites, in the structure's order.", "The formation energy is relative to fcc Ca, hcp Mg and fcc Cu.", "Our list of phases has no other structure of this formula, so none was compared."], "structure": {"cell": {"a": 4.256, "b": 16.016, "c": 4.327}, "sites": [["Ca", "2a", 0, 0, 0], ["Mg", "4i", 0, 0.3256, 0], ["Mg", "4j", 0, 0.1754, 0.5], ["Cu", "4j", 0, 0.4261, 0.5]], "relaxed_in": "r²SCAN", "before_relaxation": {"source": "a calculated one from the Alexandria database", "space_group": "Cmmm", "cell": {"a": 4.359, "b": 16.008, "c": 4.301}, "sites": [["Ca", "2a", 0, 0, 0], ["Mg", "4i", 0, 0.3235, 0], ["Mg", "4j", 0, 0.176, 0.5], ["Cu", "4j", 0, 0.4248, 0.5]]}}, "values": {"formation_energy_eV_per_atom": -0.041, "energy_above_hull_meV_per_atom": 78, "cohesive_energy_eV_per_atom": 2.43, "band_gap_eV": 0.0, "states_at_fermi_level_per_eV_per_atom": 0.43, "unenhanced_sommerfeld_coefficient_mJ_per_K2_per_mol_of_atoms": 1.01, "density_g_per_cm3": 2.98, "volume_Å3_per_atom": 21.07, "magnetic_order": "none", "dimensions_of_bonding": 3, "is_polar": false, "nearest_neighbours_Å": {"Cu–Cu": 2.37, "Mg–Cu": 2.68, "Ca–Cu": 3.26}, "neighbours": {"Ca": "8 Cu at 3.26 Å and 8 Mg (4 at 3.51 and 4 at 3.55 Å)", "Mg1": "2 Cu at 2.70 Å (107° apart), 8 Mg (4 at 3.03, 2 at 3.22 and 2 at 3.24 Å) and 2 Ca at 3.51 Å [cuboctahedron]", "Mg2": "2 Cu at 2.68 Å (105° apart), 8 Mg (4 at 3.03, 2 at 3.20 and 2 at 3.24 Å) and 2 Ca at 3.55 Å", "Cu": "1 Cu at 2.37 Å, 4 Mg (2 at 2.68 and 2 at 2.70 Å) and 4 Ca at 3.26 Å"}, "lowest_mixture_of_other_formulas": [{"formula": "CaMg2", "space_group": "P6_3/mmc", "share_of_atoms": 0.429, "formation_energy_eV_per_atom": -0.131, "structure_is_from": "the Materials Project"}, {"formula": "MgCu2", "space_group": "Fd-3m", "share_of_atoms": 0.286, "formation_energy_eV_per_atom": -0.126, "structure_is_from": "the Materials Project"}, {"formula": "Mg2Cu", "space_group": "Fddd", "share_of_atoms": 0.286, "formation_energy_eV_per_atom": -0.095, "structure_is_from": "the Materials Project"}], "energy_above_that_mixture_meV_per_atom": 78}, "notes_on_the_results": {"notes": ["No moments survive from a start with parallel spins."]}, "run_times": {"relaxation_and_ground_state": ["The learned potential PET-MAD, first guess at the structure, which DFT may not use (7 atoms): 11 s on 4 vCPUs (Intel Xeon).", "r²SCAN single point, 4 runs (7 atoms): from 7 s (224 k-points, light settings) to 12 s (576 k-points) on 4 vCPUs (Intel Xeon), summing to 39 s.", "r²SCAN relaxation, 2 runs (7 atoms): 11 s (280 k-points, 7 steps) and 21 s (576 k-points, 13 steps) on 16 vCPUs (Intel Xeon).", "r²SCAN single point with band energies (7 atoms, 320 k-points, bands at 281 k-points): 8 s on 16 vCPUs (Intel Xeon).", "Together these used 14 vCPU-minutes."]}}